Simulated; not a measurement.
{"formula": "YMnGeO5", "space_group": "P-1", "property": "magnetic ground state among collinear orders", "method": {"name": "r²SCAN+U (U = 1.7 eV on Mn)", "program": "dft", "known_error": "On oxides and halides with a U in our tests, it told rightly whether a magnet has a net moment or is an antiferromagnet in 158 of 184, missed measured ordered moments by 0.3 μB on average, and gave an order to 10 of 11 that really have none. Its competing phases and elements may have used one too. Put on one zero, their energies agreed within 0.13 meV per atom in nine of ten, but about one magnetic run in fifty ended in another state."}, "notes": ["The moments are spins alone, and a site's is that within a sphere whose radius is about 0.4 of its atom's shortest bond.", "A label such as Mn1 counts that element's sites, in the structure's order.", "In our tests on oxides, the gap in r²SCAN with a U missed measured ones by 0.5 eV on average, and was about as often too wide as too narrow."], "caution": "Some of these results are doubtful; see the notes after them.", "values": {"magnetic_order": "antiferromagnetic", "kind_of_order_is_decided_in_this_method": true, "net_moment_μB_per_formula_unit": 0.0, "site_moments_μB": {"Mn1": [3.31, -3.31], "Mn2": [3.3, -3.3], "O4": [0.04, -0.04], "O5": [0.03, -0.03]}, "list_of_orders": [{"order": "the ground state's order (spins opposed in none of the Mn1–Mn2 pairs at 3.43 Å, all of the Mn1–Mn1 pairs at 5.50 Å and none at 5.71 Å)", "energy_meV_per_magnetic_atom": -1.1}, {"order": "spins opposed in none of the Mn1–Mn2 pairs at 3.43 Å, all of the Mn1–Mn1 pairs at 5.50 Å and all at 5.71 Å", "energy_meV_per_magnetic_atom": -0.2}, {"order": "parallel spins", "energy_meV_per_magnetic_atom": 0}, {"order": "spins opposed in all of the Mn1–Mn2 pairs at 3.43 Å, all of the Mn1–Mn1 pairs at 5.50 Å and all at 5.71 Å", "energy_meV_per_magnetic_atom": 9.0}]}, "structure": {"cell": {"a": 5.502, "b": 5.709, "c": 6.867, "alpha": 107.1, "beta": 98.29, "gamma": 108.1}, "sites": [["Y", "2i", 0.3531, 0.6999, 0.2247], ["Mn", "1a", 0, 0, 0], ["Mn", "1b", 0, 0, 0.5], ["Ge", "2i", 0.3068, 0.6609, 0.7383], ["O", "2i", 0.0368, 0.6534, 0.8512], ["O", "2i", 0.0867, 0.9225, 0.2401], ["O", "2i", 0.2892, 0.3457, 0.5925], ["O", "2i", 0.3269, 0.8603, 0.5877], ["O", "2i", 0.4271, 0.2507, 0.0419]], "relaxed_in": "r²SCAN+U (U = 1.7 eV on Mn)", "starting_structure": "a calculated one from the Open Quantum Materials Database"}, "ground_state": {"method": "r²SCAN+U", "program": "dft", "energy_above_hull_meV_per_atom": 18}, "notes_on_the_results": {"notes": ["By their coarse meshes of k-points, the list's energies can be several meV off.", "Spins are parallel out to 3.43 Å, and opposed in all of the Mn1–Mn1 pairs at 5.50 Å and in all of the Mn2–Mn2 pairs at 5.50 Å. The spins form alternating (100) layers, 5.1 Å apart.", "This is the lowest state found from 12 collinear starts. The list's distances and energies, per Mn, are from rougher runs with fewer k-points, on the structure relaxed from parallel spins. With the full k-points, and relaxed only where that promised a gain, this state lies 1.1 meV per Mn below parallel spins. Relaxing this order promised next to no gain, so its structure is the one to which the parallel start relaxed. The list leaves out further states, from +0.8 up.", "The electrons with a U may settle in several states, and this is the lowest that a search found in this cell."]}}